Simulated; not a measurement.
{"material": "Cd(0001) on C(111) (diamond structure)", "family": "metal films on covalent crystals", "design": {"metal": "Cd(0001)", "substrate": "diamond(111)"}, "interface": "Cd(0001) on C(111) (diamond structure)", "metal_structure": "hcp", "model": "A clean film on a clean face, at 0 K. It is strained to a common cell with at least six of its atoms to a layer, and never to a smaller one or a multiple of that, even where the two lattices match, so it usually meets the face at many different sites. The work of adhesion is the work to part them, or twice the metal's surface energy if that is less. The contact angle follows from it by the Young–Dupré equation.", "method": "r²SCAN+rVV10 with PAW, in the DFT code. The learned potential PET-MAD searched for the face's reconstruction and the film's placing, and DFT relaxed the lowest that it found, with the ceramic's lower half held and the film's outer layers rigid. There is no dipole correction. The ceramic's surface energy is for a slab 32 Å thick, with four times the layers of the one under the film and all its atoms free, by r²SCAN+rVV10, with its own PAW datasets and a smooth cutoff centred on 450 eV, with a dipole correction and 0.05 eV of smearing. A slab half as thick gives the same within 1%. Each material's crystal, the ceramic's surface energy and the metal's were calculated once beforehand, and aren't among this design's timed runs. The crystals are from the DFT code, and a surface energy whose method isn't given above is from the DFT code.", "check_against_measurements": {"summary": "This method failed its check. The work of adhesion was compared with published wetting, mostly read at second hand. Nearly all is of liquid drops, whose works were divided by 0.78, the median ratio of the liquids' measured tensions to the calculated surface energies. On 27 pairs, changes were 0.65 J/m² off, where 0.45 was allowed and predicting none gives 0.61, and the values were 0.7 J/m² too high on average, perhaps because the measured faces were oxidised. Changes of metal on one crystal were 0.44 off, against 0.70, and changes of crystal 0.92, against 0.36. The angle was not scored, and the height and the barrier are unchecked. Only six of the listed crystals were compared, and no film of Sb, Bi or a compound.", "properties": {}}, "caution": "Some of these results are doubtful; see the notes after them.", "work_of_adhesion_J_per_m2": 0.53, "work_to_part_J_per_m2": 0.53, "work_to_part_before_sides_relax_J_per_m2": 0.57, "work_to_part_by_PET_MAD_J_per_m2": 0.14, "given_back_as_sides_relax_J_per_m2": {"film": 0.03, "ceramic": 0.01}, "contact_angle_degrees": 81, "metal_surface_energy_J_per_m2": 0.46, "ceramic_surface_energy_mean_of_both_faces_J_per_m2": 4.15, "first_layer_above_highest_ceramic_atom_angstrom": 3.0, "first_layer_to_nearest_ceramic_atom": {"Cd–C": {"least_angstrom": 2.81, "mean_angstrom": 3.22, "film_atoms": 10, "film_atoms_near_the_least": 4, "near_means_within_angstrom": 0.35}}, "in_the_top_angstrom_of_a_cell_of_the_bare_face": "4 C", "area_angstrom2": 76.7, "film_principal_strains": [0.0528, -0.045], "angle_as_laid_between_film_shortest_in_plane_bond_and_face_shortest_repeat_degrees": 27.5, "k_mesh": [5, 2, 1], "electron_barrier_with_HSE06_edges_eV": 3.82, "ceramic_HSE06_gap_on_its_mesh_eV": 5.33, "barrier_range_over_the_middle_atoms_eV": 0.28, "barrier_definition": "The bulk's HSE06 conduction edge, lined up on the electrostatic potential at the slab's middle atoms, less the slab's r²SCAN+rVV10 Fermi level. The range is the span of those atoms' line-ups. That span is between single sites of a thin, relaxed slab, and isn't the mean's error. In 173 test designs the innermost atoms alone moved the mean by at most about 0.25 eV.", "structure_relaxed_by_PET_MAD": {"cell_angstrom": [[5.032, 0.0, 0.0], [-1.258, 15.252, 0.0], [0.0, 0.0, 29.837]], "elements": ["C", "C", "C", "C", "C", "C", "C", "C", "C", "C", "C", "C", "C", "C", "C", "C", "C", "C", "C", "C", "C", "C", "C", "C", "C", "C", "C", "C", "C", "C", "C", "C", "C", "C", "C", "C", "C", "C", "C", "C", "C", "C", "C", "C", "C", "C", "C", "C", "C", "C", "C", "C", "C", "C", "C", "C", "C", "C", "C", "C", "C", "C", "C", "C", "C", "C", "C", "C", "C", "C", "C", "C", "C", "C", "C", "C", "C", "C", "C", "C", "C", "C", "C", "C", "C", "C", "C", "C", "C", "C", "C", "C", "C", "C", "C", "C", "C", "C", "C", "C", "C", "C", "C", "C", "C", "C", "C", "C", "C", "C", "C", "C", "Cd", "Cd", "Cd", "Cd", "Cd", "Cd", "Cd", "Cd", "Cd", "Cd", "Cd", "Cd", "Cd", "Cd", "Cd", "Cd", "Cd", "Cd", "Cd", "Cd", "Cd", "Cd", "Cd", "Cd", "Cd", "Cd", "Cd", "Cd", "Cd", "Cd", "Cd", "Cd", "Cd", "Cd", "Cd", "Cd", "Cd", "Cd", "Cd", "Cd"], "positions_angstrom": [[3.088, 9.838, 5.502], [-0.686, 12.017, 5.502], [0.572, 14.196, 5.502], [3.088, 1.123, 5.502], [4.346, 3.302, 5.502], [0.572, 5.48, 5.502], [1.83, 7.659, 5.502], [0.668, 9.783, 6.195], [1.926, 11.962, 6.195], [3.184, 14.141, 6.195], [0.668, 1.068, 6.195], [1.926, 3.247, 6.195], [3.184, 5.425, 6.195], [-0.59, 7.604, 6.195], [1.863, 9.094, 5.5], [3.121, 11.272, 5.5], [-0.653, 13.451, 5.5], [1.863, 0.378, 5.5], [3.121, 2.557, 5.5], [4.379, 4.736, 5.5], [0.605, 6.915, 5.5], [4.274, 9.154, 6.2], [0.5, 11.333, 6.2], [1.758, 13.512, 6.2], [4.274, 0.439, 6.2], [0.5, 2.618, 6.2], [1.758, 4.796, 6.2], [3.016, 6.975, 6.2], [1.195, 9.478, 7.734], [2.453, 11.657, 7.734], [3.711, 13.836, 7.734], [1.195, 0.762, 7.734], [2.453, 2.941, 7.734], [3.711, 5.12, 7.734], [-0.063, 7.299, 7.734], [3.811, 9.421, 7.754], [0.037, 11.6, 7.754], [1.295, 13.778, 7.754], [3.811, 0.705, 7.754], [0.037, 2.884, 7.754], [1.295, 5.063, 7.754], [2.553, 7.242, 7.754], [-0.0, 8.715, 8.259], [1.258, 10.894, 8.259], [2.516, 13.073, 8.259], [0.0, 0.0, 8.259], [1.258, 2.179, 8.259], [2.516, 4.358, 8.259], [3.774, 6.537, 8.259], [2.516, 8.715, 8.259], [3.774, 10.894, 8.259], [-0.0, 13.073, 8.259], [2.516, 0.0, 8.259], [3.774, 2.179, 8.259], [-0.0, 4.358, 8.259], [1.258, 6.537, 8.259], [-0.002, 8.717, 9.912], [1.255, 10.896, 9.912], [2.513, 13.075, 9.912], [-0.003, 0.002, 9.911], [1.255, 2.181, 9.911], [2.513, 4.359, 9.911], [3.772, 6.538, 9.912], [2.509, 8.72, 9.744], [3.766, 10.899, 9.744], [-0.008, 13.078, 9.744], [2.507, 0.005, 9.744], [3.766, 2.184, 9.743], [-0.008, 4.363, 9.742], [1.25, 6.541, 9.744], [2.569, 10.138, 10.312], [3.827, 12.317, 10.312], [0.051, 14.496, 10.311], [2.569, 1.422, 10.311], [3.826, 3.601, 10.31], [0.053, 5.779, 10.312], [1.312, 7.958, 10.312], [-0.049, 10.196, 10.338], [1.208, 12.376, 10.339], [2.465, 14.555, 10.338], [-0.05, 1.482, 10.337], [1.208, 3.661, 10.337], [2.467, 5.838, 10.337], [3.725, 8.018, 10.339], [1.892, 10.527, 12.594], [3.144, 12.709, 12.566], [-0.627, 14.888, 12.574], [1.888, 1.816, 12.572], [3.143, 3.993, 12.559], [4.411, 6.166, 12.609], [0.626, 8.35, 12.561], [-0.541, 10.48, 11.87], [0.719, 12.66, 11.87], [1.976, 14.838, 11.868], [4.492, 1.765, 11.868], [0.717, 3.943, 11.868], [1.975, 6.12, 11.87], [3.235, 8.3, 11.871], [0.643, 9.792, 12.562], [1.909, 11.98, 12.566], [3.162, 14.152, 12.565], [0.65, 1.082, 12.56], [1.905, 3.255, 12.557], [3.158, 5.43, 12.561], [-0.608, 7.619, 12.564], [3.072, 9.846, 11.859], [-0.701, 12.025, 11.861], [0.558, 14.204, 11.863], [3.073, 1.132, 11.859], [4.332, 3.309, 11.859], [0.554, 5.489, 11.855], [1.816, 7.666, 11.861], [3.579, 18.093, 15.911], [3.845, 15.002, 15.366], [4.086, 11.946, 15.957], [4.353, 8.94, 15.838], [4.614, 5.899, 15.221], [6.233, 16.535, 15.734], [6.48, 13.479, 15.823], [6.768, 10.426, 15.224], [6.972, 7.401, 15.976], [5.977, 19.63, 15.682], [2.466, 19.868, 18.644], [2.72, 16.8, 18.737], [2.97, 13.776, 18.656], [3.214, 10.708, 18.745], [3.485, 7.648, 18.725], [5.113, 18.336, 18.692], [5.355, 15.29, 18.681], [5.617, 12.233, 18.749], [5.868, 9.194, 18.663], [6.112, 6.119, 18.732], [3.544, 18.156, 21.551], [3.796, 15.105, 21.551], [4.047, 12.055, 21.551], [4.299, 9.005, 21.551], [4.55, 5.954, 21.551], [6.186, 16.631, 21.551], [6.437, 13.58, 21.551], [6.689, 10.53, 21.551], [6.941, 7.479, 21.551], [5.934, 19.681, 21.551], [2.58, 19.681, 24.337], [2.831, 16.631, 24.337], [3.083, 13.58, 24.337], [3.334, 10.53, 24.337], [3.586, 7.479, 24.337], [5.221, 18.156, 24.337], [5.473, 15.105, 24.337], [5.725, 12.055, 24.337], [5.976, 9.005, 24.337], [6.228, 5.954, 24.337]]}, "structure_relaxed_by_DFT": {"cell_angstrom": [[5.032, 0.0, 0.0], [-1.258, 15.252, 0.0], [0.0, 0.0, 29.837]], "elements": ["C", "C", "C", "C", "C", "C", "C", "C", "C", "C", "C", "C", "C", "C", "C", "C", "C", "C", "C", "C", "C", "C", "C", "C", "C", "C", "C", "C", "C", "C", "C", "C", "C", "C", "C", "C", "C", "C", "C", "C", "C", "C", "C", "C", "C", "C", "C", "C", "C", "C", "C", "C", "C", "C", "C", "C", "C", "C", "C", "C", "C", "C", "C", "C", "C", "C", "C", "C", "C", "C", "C", "C", "C", "C", "C", "C", "C", "C", "C", "C", "C", "C", "C", "C", "C", "C", "C", "C", "C", "C", "C", "C", "C", "C", "C", "C", "C", "C", "C", "C", "C", "C", "C", "C", "C", "C", "C", "C", "C", "C", "C", "C", "Cd", "Cd", "Cd", "Cd", "Cd", "Cd", "Cd", "Cd", "Cd", "Cd", "Cd", "Cd", "Cd", "Cd", "Cd", "Cd", "Cd", "Cd", "Cd", "Cd", "Cd", "Cd", "Cd", "Cd", "Cd", "Cd", "Cd", "Cd", "Cd", "Cd", "Cd", "Cd", "Cd", "Cd", "Cd", "Cd", "Cd", "Cd", "Cd", "Cd"], "positions_angstrom": [[3.088, 9.838, 5.502], [-0.686, 12.017, 5.502], [0.572, 14.196, 5.502], [3.088, 1.123, 5.502], [4.346, 3.302, 5.502], [0.572, 5.48, 5.502], [1.83, 7.659, 5.502], [0.668, 9.783, 6.195], [1.926, 11.962, 6.195], [3.184, 14.141, 6.195], [0.668, 1.068, 6.195], [1.926, 3.247, 6.195], [3.184, 5.425, 6.195], [-0.59, 7.604, 6.195], [1.863, 9.094, 5.5], [3.121, 11.272, 5.5], [-0.653, 13.451, 5.5], [1.863, 0.378, 5.5], [3.121, 2.557, 5.5], [4.379, 4.736, 5.5], [0.605, 6.915, 5.5], [4.274, 9.154, 6.2], [0.5, 11.333, 6.2], [1.758, 13.512, 6.2], [4.274, 0.439, 6.2], [0.5, 2.618, 6.2], [1.758, 4.796, 6.2], [3.016, 6.975, 6.2], [1.195, 9.478, 7.734], [2.453, 11.657, 7.734], [3.711, 13.836, 7.734], [1.195, 0.762, 7.734], [2.453, 2.941, 7.734], [3.711, 5.12, 7.734], [-0.063, 7.299, 7.734], [3.811, 9.421, 7.754], [0.037, 11.6, 7.754], [1.295, 13.778, 7.754], [3.811, 0.705, 7.754], [0.037, 2.884, 7.754], [1.295, 5.063, 7.754], [2.553, 7.242, 7.754], [0.0, 8.715, 8.259], [1.258, 10.894, 8.259], [2.516, 13.073, 8.259], [0.0, 0.0, 8.259], [1.258, 2.179, 8.259], [2.516, 4.358, 8.259], [3.774, 6.537, 8.259], [2.516, 8.715, 8.259], [3.774, 10.894, 8.259], [-0.0, 13.073, 8.259], [2.516, 0.0, 8.259], [3.774, 2.179, 8.259], [0.0, 4.358, 8.259], [1.258, 6.537, 8.259], [-0.002, 8.716, 9.906], [1.256, 10.895, 9.906], [2.514, 13.074, 9.906], [-0.001, 0.001, 9.907], [1.256, 2.18, 9.906], [2.514, 4.359, 9.907], [3.772, 6.538, 9.906], [2.509, 8.719, 9.74], [3.768, 10.898, 9.74], [-0.006, 13.077, 9.739], [2.51, 0.004, 9.74], [3.768, 2.183, 9.74], [-0.006, 4.362, 9.74], [1.252, 6.54, 9.74], [2.573, 10.136, 10.314], [3.831, 12.314, 10.314], [0.057, 14.493, 10.315], [2.573, 1.42, 10.314], [3.83, 3.599, 10.315], [0.057, 5.778, 10.314], [1.314, 7.957, 10.314], [-0.05, 10.197, 10.338], [1.207, 12.376, 10.338], [2.466, 14.554, 10.338], [-0.051, 1.481, 10.339], [1.207, 3.66, 10.339], [2.465, 5.839, 10.338], [3.722, 8.018, 10.339], [1.893, 10.524, 12.575], [3.145, 12.704, 12.557], [-0.621, 14.88, 12.581], [1.887, 1.808, 12.56], [3.151, 3.988, 12.572], [4.405, 6.166, 12.565], [0.632, 8.348, 12.562], [-0.529, 10.474, 11.86], [0.729, 12.652, 11.858], [1.986, 14.831, 11.86], [4.503, 1.758, 11.86], [0.728, 3.938, 11.859], [1.987, 6.116, 11.86], [3.245, 8.295, 11.858], [0.661, 9.79, 12.56], [1.916, 11.971, 12.569], [3.173, 14.145, 12.562], [0.661, 1.078, 12.565], [1.914, 3.253, 12.568], [3.178, 5.436, 12.562], [-0.603, 7.613, 12.573], [3.079, 9.842, 11.848], [-0.693, 12.02, 11.852], [0.563, 14.199, 11.848], [3.081, 1.125, 11.852], [4.338, 3.304, 11.851], [0.564, 5.484, 11.851], [1.823, 7.662, 11.852], [3.982, 17.503, 15.712], [4.242, 14.456, 15.354], [4.487, 11.396, 15.739], [4.734, 8.329, 15.413], [5.01, 5.269, 15.69], [6.638, 15.958, 15.722], [6.867, 12.928, 15.593], [7.141, 9.864, 15.516], [7.382, 6.818, 15.744], [6.38, 19.013, 15.333], [2.222, 20.278, 18.426], [2.48, 17.228, 18.531], [2.74, 14.171, 18.426], [2.978, 11.124, 18.489], [3.239, 8.083, 18.512], [4.878, 18.753, 18.484], [5.116, 15.7, 18.458], [5.378, 12.654, 18.527], [5.624, 9.598, 18.39], [5.872, 6.555, 18.518], [3.462, 18.322, 21.251], [3.714, 15.271, 21.251], [3.965, 12.221, 21.251], [4.217, 9.17, 21.251], [4.468, 6.12, 21.251], [6.104, 16.796, 21.251], [6.355, 13.746, 21.251], [6.607, 10.696, 21.251], [6.859, 7.645, 21.251], [5.852, 19.847, 21.251], [2.498, 19.847, 24.036], [2.749, 16.796, 24.036], [3.001, 13.746, 24.036], [3.252, 10.696, 24.036], [3.504, 7.645, 24.036], [5.139, 18.322, 24.036], [5.391, 15.271, 24.036], [5.643, 12.221, 24.036], [5.894, 9.17, 24.036], [6.146, 6.12, 24.036]]}, "notes_on_the_results": {"warnings": ["The film lies on a thinner slab than the surface energy is for, and wasn't tried on a thicker one."]}, "run_times": ["search of a film's placings with PET-MAD (152 atoms): 135 s on 16 vCPUs (AMD EPYC).", "r²SCAN+rVV10 relaxation of a slab, 5 runs (40 to 152 atoms): 58 to 386 s each on 16 vCPUs (AMD EPYC, Intel Xeon).", "r²SCAN+rVV10 relaxation of a joined cell (152 atoms): 484 s on 16 vCPUs (AMD EPYC).", "r²SCAN+rVV10 relaxation of a bare slab, 2 runs (112 atoms): 52 to 78 s each on 16 vCPUs (AMD EPYC, Intel Xeon).", "r²SCAN+rVV10 relaxation of a bare film in the DFT code, 2 runs (40 atoms): 51 to 91 s each on 16 vCPUs (AMD EPYC).", "r²SCAN+rVV10 single point of a crystal (2 atoms): 4 s on 16 vCPUs (AMD EPYC).", "HSE06 single point of a crystal (2 atoms): 4 s on 16 vCPUs (AMD EPYC).", "r²SCAN+rVV10 single point of a joined cell (152 atoms): 76 s on 16 vCPUs (Intel Xeon)."]}